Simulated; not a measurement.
{"formula": "K2HgGeTe4", "space_group": "I-42m", "property": "band gap", "method": {"name": "HSE06, without phonons or spin–orbit coupling, but for the values that name the coupling", "program": "dft", "known_error": "In our tests on 27 semiconductors to which it gave under 1 eV, HSE06 missed the measured gap by 0.2 eV on average."}, "notes": ["HSE06's band edges were sought on its k-mesh, at points where the ground state's bands lie at or near their edges, and where its own levels pointed to a narrower gap. So a place that symmetry doesn't fix is usually taken from those bands, and is only rough.", "The change that spin–orbit coupling makes to the gap is from HSE06 made self-consistent with it.", "In our tests on 16 gaps under 4 eV, HSE06 with the coupling was 0.2 eV narrower than measured on average, and it can be 1 eV narrower in an ionic crystal.", "Coordinates of k are in the reciprocal axes of the conventional cell."], "structure": {"cell": {"a": 8.504, "c": 7.238}, "sites": [["K", "4c", 0, 0.5, 0], ["Hg", "2a", 0, 0, 0], ["Ge", "2b", 0, 0, 0.5], ["Te", "8i", 0.1714, 0.1714, 0.2768]], "relaxed_in": "r²SCAN+rVV10", "starting_structure": "a calculated one, made by putting other elements into a structure from the Materials Project or the Crystallography Open Database and relaxing it with the learned potential PET-OMat"}, "values": {"band_gap_eV": 0.91, "gap_type": "indirect", "valence_top_at": "near k = (0.25, 0.25, 0)", "conduction_bottom_at": "zone-boundary point k = (1, 0, 0)", "least_direct_gap_eV": 1.06, "least_direct_gap_at": "zone-boundary point k = (1, 0, 0)", "band_gap_with_spin_orbit_eV": 0.75, "least_direct_gap_with_spin_orbit_eV": 1.02}, "ground_state": {"method": "r²SCAN+rVV10", "program": "dft", "energy_above_hull_meV_per_atom": 0, "band_gap_eV": 0.47, "band_gap_with_spin_orbit_eV": 0.34, "magnetic_order": "none"}, "run_times": {"this_property": ["HSE06 single point with band energies, 2 runs (8 atoms, bands at 2 k-points): 8 s (3×3×3 k-mesh) and 2.2 min (4×4×4 k-mesh) on 16 vCPUs (AMD EPYC).", "HSE06+SOC single point with band energies (8 atoms, 3×3×3 k-mesh, bands at 2 k-points): 1.9 min on 16 vCPUs (AMD EPYC).", "Together these used 68 vCPU-minutes."]}}